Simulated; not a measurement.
{"formula": "Sc3Pt3Zn2", "space_group": "P6_3/mcm", "property": "electric field gradients and quadrupole couplings", "method": {"name": "r²SCAN", "program": "dft", "known_error": "These runs use's own PAW data, which differ from the ground state's."}, "notes": ["The gradients are for atoms at rest. Vzz is the tensor's principal value of largest size. A coupling is the size of eQVzz/h, for the isotope's tabulated quadrupole moment Q (Stone, IAEA, INDC(NDS)-0833, 2021).", "Spin–orbit coupling is left out, which can move the gradients at and beside Pt. In our tests it moved some heavy elements' by next to nothing, and Bi's in Bi₂Se₃ by over half.", "We haven't compared a gradient at Pt with measurement, so the known error doesn't cover it."], "caution": "Some of these results are doubtful; see the notes after them.", "values": {"sites": {"Sc": {"Vzz_1e21_V_per_m2": 2.93, "asymmetry": 0.43, "isotope": "45Sc", "quadrupole_coupling_size_MHz": 15.6, "highest_NQR_line_MHz": 3.27}, "Pt": {"Vzz_1e21_V_per_m2": -5.21, "asymmetry": 0.45, "Vzz_axis": "at right angles to c"}, "Zn": {"Vzz_1e21_V_per_m2": 0.0}}}, "structure": {"cell": {"a": 7.914, "c": 5.265}, "sites": [["Sc", "6g", 0.2731, 0, 0.25], ["Pt", "6g", 0.6161, 0, 0.25], ["Zn", "4d", "1/3", "2/3", 0]], "relaxed_in": "r²SCAN", "starting_structure": "a calculated one from the Alexandria database"}, "ground_state": {"method": "r²SCAN", "program": "dft", "energy_above_hull_meV_per_atom": 87, "magnetic_order": "none"}, "notes_on_the_results": {"notes": ["At Pt, a coarser mesh of k-points changes the gradient by 8%.", "By Löwdin's projections in the DFT code, Pt's d orbitals hold 9.14 electrons, and dxy + dx²−y² − (dxz + dyz)/2 − dz² is −0.06, with z along the axis of Vzz. These counts move charge from anions to cations, so they compare only between sites with like neighbours, and to about 0.03 electron. A positive imbalance makes Vzz more positive, but uneven p orbitals, which aren't counted, often outweigh it.", "At Zn, Vzz is under 0.005 in size, and is counted as zero.", "The gradient at Pt is what is left of large parts that cancel.", "At Sc, a coarser mesh of k-points may change the gradient by up to a quarter, or by 0.04 × 10²¹ V/m² where it is small."]}, "run_times": {"this_property": ["r²SCAN single point with electric field gradients (16 atoms, 768 k-points): 2.1 min on 4 vCPUs (Intel Xeon).", "r²SCAN single point with electric field gradients on a coarser k-mesh as a check (16 atoms, 490 k-points): 42 s on 4 vCPUs (Intel Xeon).", "r²SCAN single point (16 atoms, 490 k-points): 12 s on 16 vCPUs (Intel Xeon).", "Together these used 15 vCPU-minutes."]}}